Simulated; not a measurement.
{"property": "XPS core-level shifts at a defect", "host": "α-Al₂O₃", "formula": "Al2O3", "space_group": "R-3c", "defect": "C on a site of Al next to Y on a site of Al", "symbol": "C_Al–Y_Al(+1)", "charge": 1, "series": ["Core-level shifts of C in α-Al₂O₃", "Core-level shifts of Y in α-Al₂O₃", "Core-level shifts of the host's atoms around a guest on a site of Al next to Y on a site of Al in α-Al₂O₃"], "method": "Every value is calculated by DFT, and not measured, in the plane-wave PAW program VASP 6.6.1. The cell has 190 sites, on a lattice from r²SCAN in our DFT code, with one mean-value k-point, a cutoff of 410 eV and the PAW files Al_GW, C, O and Y_sv. The start is the lowest state of this charge in an earlier search of many sites, shapes and spins, in r²SCAN and HSE06. Its relaxation is in the meta-GGA r²SCAN, as a closed shell. That state's bonds, charges and core levels are used to choose at most three atoms, within 5.5 Å of the defect. On that structure, r²SCAN, the screened hybrid HSE06 and the GGA PBEsol give each one's binding energy as the difference of two total energies (ΔSCF), without and with a whole core hole. Its electron leaves the cell, the valence electrons relax, and the atoms and the other core electrons are held. The hole has no spin, and there is no spin–orbit coupling. Such an energy holds a constant of the PAW file, so only its shift is given, from a reference in the same supercell. Our own code aligns each cell with the perfect one by its far atoms' core levels, and takes out the potential of a charged defect's images, as Kumagai and Oba's point charges (Phys. Rev. B 89, 195205) in the crystal's calculated static permittivity. Bader charges are from critic2, with the smooth valence density summed in the whole density's basins, so they can differ from all-electron ones. The warm-ups start from neutral atoms' density, which in a charged cell draws a harmless warning from VASP's mixer (BRMIX).", "definitions": "A positive shift is to a higher binding energy. It's that between two peaks of one sample, with one Fermi level, in the limit of few defects. A defect that moves the Fermi level also moves all the peaks together, which isn't counted. A charged defect's own potential is counted, with no screening by free carriers or by a nearby defect of the other sign. The initial-state part is from the Kohn–Sham core level in the ground state, and the screening part is the rest, which is negative where the electrons screen the hole better than at the reference. The final state is the one that an SCF with a closed shell reached, and there are no satellites, widths or intensities. Few atoms lie beside a dilute defect, so a shift doesn't show that its peak could be seen. A small v is a vacancy.", "lab_check": "This method missed its lab check, whose mark was a mean miss of 25%. On 36 shifts of a host's atom with one or two known bonds changed, r²SCAN's mean miss was 0.63 eV, or 56% of the measured shifts' mean size (59% in HSE06 and 52% in PBEsol). Of the 34 that were measured at 0.3 eV or more, it gave 33 the right sign and 1 almost no shift, but it gave the smaller shift of Si–H in silicon the wrong sign. All are lines of O, C, Si, Ge or As, so no metal's line was checked, and none was measured at a lone defect in a bulk crystal. They are of the same bond at a surface, at an interface or in a film, where its strain, screening and charge differ. Our shift was too large in 13 of the 14 where our defect was charged (mostly O–H), and too small in 15 of the 22 where it was neutral. On 6 shifts between two forms of a guest, mostly in heavily doped or implanted samples, r²SCAN's mean miss was 2.55 eV (89%), with every sign right. Most of that miss is from two shifts in SiO₂ between forms of opposite charge, which it made about 2.5 times too large.", "known_error": "In our tests in r²SCAN, a cell about twice as large moved 35 shifts at 16 charged defects by a mean 0.02 eV (1.5% of their mean size) and at most 0.08, and 12 shifts at 6 neutral ones by a mean 0.04 eV (6%) and at most 0.15, at a deep defect in silicon. A cutoff of 600 eV with harder PAW files for the light elements moved 20 shifts by a mean 0.01 eV (0.7%). Like atoms' core levels in the perfect cells differ by up to 0.04 eV, and mostly by under 0.01, so a shift of under 0.1 eV means little. Searching 61 defects again, with three times the random moves, found a lower state at 7 of their 183 stable charges (4%).", "lines": [{"line": "C 1s", "atom": "C1", "which": "the defect's own C", "neighbours_in_r²SCAN": "3 O at 1.30 Å and 1 Y at 3.12 Å", "Bader_charge_in_r²SCAN_e": 2.32, "against": "the line of C_Al(+1) in the same crystal", "note": "With the hole the lowest empty level lies only 0.04 eV in r²SCAN and 0.03 eV in PBEsol above the highest filled one, at this k-point. So some charge may have fallen towards that hole, or another final state may lie close by, and this shift is less sure. With the hole in the reference the lowest empty level lies only 0.16 eV in r²SCAN and 0.14 eV in PBEsol above the highest filled one, at this k-point. So some charge may have fallen towards that hole, or another final state may lie close by, and this shift is less sure.", "shift_eV": {"r²SCAN": 0.05, "HSE06": 0.07, "PBEsol": 0.04}, "agreement_between_methods": "The three methods agree that it's within 0.1 eV of zero. They span 0.03 eV.", "parts_in_r²SCAN_eV": {"initial_state": 0.06, "screening": -0.01}, "alignment_and_images_included_in_r²SCAN_eV": 0.01, "reference_sites_in_r²SCAN": [{"neighbours": "3 O at 1.30 Å", "Bader_charge_e": 2.31}]}, {"line": "Y 3d", "atom": "Y2", "which": "the defect's own Y", "neighbours_in_r²SCAN": "6 O at 1.99 to 2.38 Å and 1 C at 3.12 Å", "Bader_charge_in_r²SCAN_e": 2.18, "against": "the line of Y_Al(0) in the same crystal", "shift_eV": {"r²SCAN": 0.29, "HSE06": 0.29, "PBEsol": 0.29}, "agreement_between_methods": "The three methods agree on the sign. They span 0.00 eV, or 0% of their mean size.", "parts_in_r²SCAN_eV": {"initial_state": 0.26, "screening": 0.03}, "alignment_and_images_included_in_r²SCAN_eV": 0.28, "reference_sites_in_r²SCAN": [{"neighbours": "6 O at 2.06 to 2.29 Å", "Bader_charge_e": 2.17}]}, {"line": "O 1s", "atom": "O3", "which": "the O whose bonds the defect changes most, or one of several such, which is on or near a site of its own, 1.3 Å from the nearest part of the defect", "neighbours_in_r²SCAN": "1 C at 1.30 Å, 1 Al at 2.02 Å and 1 Y at 2.38 Å", "Bader_charge_in_r²SCAN_e": -1.36, "against": "the line of O in the perfect crystal", "shift_eV": {"r²SCAN": 2.93, "HSE06": 2.96, "PBEsol": 2.78}, "agreement_between_methods": "The three methods agree on the sign. They span 0.18 eV, or 6% of their mean size.", "parts_in_r²SCAN_eV": {"initial_state": 3.0, "screening": -0.07}, "alignment_and_images_included_in_r²SCAN_eV": 0.31, "reference_sites_in_r²SCAN": [{"neighbours": "4 Al at 1.86 to 1.97 Å", "Bader_charge_e": -1.67}]}], "structure_in_r²SCAN": {"shape": "One C lies 0.90 Å from a 6-fold site of Al, with 3 O at 1.30 Å. One Y lies 0.32 Å from a 6-fold site of Al, with 6 O at 1.99 to 2.38 Å and 1 C at 3.12 Å. Those two atoms are 3.12 Å apart.", "largest_force_eV_per_Å": 0.02, "nearest_and_most_shifted_atoms": {"columns": "atom, x, y and z (Å from the defect's middle), Bader charge (e), and initial-state shift (eV; Al 2p, C 1s, O 1s and Y 3d) from its own site in the perfect crystal, or for one of the defect's own atoms from its reference", "rows": ["C1 -0.005 -1.321 0.834 +2.32 +0.06", "Y2 0.006 1.321 -0.833 +2.18 +0.26", "O3 -0.650 -0.197 0.885 -1.36 +3.00", "O4 -0.670 -2.437 0.829 -1.38 +3.02", "O5 1.294 -1.318 0.864 -1.38 +2.99", "O6 0.955 -0.285 -1.519 -1.54 -1.25", "O7 -1.971 1.573 -1.424 -1.61 -0.07", "O8 1.036 3.053 -1.430 -1.60 +0.01", "O9 1.480 1.516 0.889 -1.63 +0.29", "O10 -0.809 2.688 0.876 -1.63 +0.25", "O11 0.742 -2.762 2.973 -1.67 +0.53", "O12 -1.688 -1.204 2.976 -1.67 +0.55", "O13 0.888 0.127 2.987 -1.67 +0.52", "O14 -1.550 -1.256 -1.494 -1.64 -0.62", "O15 0.763 -2.713 -1.514 -1.64 -1.04", "Al16 0.055 -4.083 1.673 +2.51 +0.68", "Al17 -2.483 0.059 1.694 +2.51 +0.80", "Al18 -2.475 -2.653 2.161 +2.50 +0.63"]}, "references": {"C_Al(+1)": "One C lies 0.86 Å from a 6-fold site of Al, with 3 O at 1.30 Å.", "Y_Al(0)": "One Y lies 0.32 Å from a 6-fold site of Al, with 6 O at 2.06 to 2.29 Å."}, "primitive_cell_Å": ["-4.7596 0.0000 0.0000", "2.3798 -4.1219 0.0000", "-2.3798 1.3740 4.3321"], "supercell_matrix": [[-2, -3, -1], [0, 2, -1], [3, 0, -1]], "nearest_image_Å": 12.7}, "run_times": ["r²SCAN relaxation in VASP, with core levels and a triplet's single point, 3 runs (190 atoms): 634 to 723 s each on 16 vCPUs (AMD EPYC).", "r²SCAN relaxation of the perfect cell in VASP, with core levels and Bader charges (190 atoms): 284 s on 16 vCPUs (AMD EPYC).", "r²SCAN single point in VASP, and its Bader charges in critic2, 4 runs (190 atoms): 213 to 343 s each on 16 vCPUs (AMD EPYC, Intel Xeon).", "r²SCAN single points without a core hole and with each, in VASP, from a semilocal warm-up, 4 runs (190 atoms): 305 to 1,938 s each on 16 vCPUs (AMD EPYC).", "HSE06 single point without a core hole, in VASP, from a semilocal warm-up, 4 runs (190 atoms): 874 to 1,305 s each on 16 vCPUs (AMD EPYC, Intel Xeon).", "HSE06 single point with a core hole, in VASP, from a semilocal warm-up, 6 runs (190 atoms): 1,090 to 1,561 s each on 16 vCPUs (AMD EPYC, Intel Xeon).", "PBEsol single points without a core hole and with each, in VASP, from a semilocal warm-up, 4 runs (190 atoms): 150 to 1,942 s each on 16 vCPUs (AMD EPYC, Intel Xeon).", "PBEsol single point without a core hole, in VASP, from a semilocal warm-up (190 atoms): 63 s on 16 vCPUs (Intel Xeon)."]}